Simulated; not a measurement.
{"formula": "Ag2AlF5", "space_group": "Immm", "property": "relaxed structure and formation energy", "method": {"name": "r²SCAN", "program": "dft", "known_error": "On oxides and halides in our tests, it missed measured formation enthalpies by 0.07 eV per atom and volumes by 1% on average. Its competing phases and elements may have used any of our builds. Put on one zero, their energies agreed within 0.13 meV per atom in nine of ten, but about one magnetic run in fifty ended in another state."}, "notes": ["A learned potential took the relaxation's first steps, and DFT finished it. No distortion of lower symmetry was looked for, except any that an order of spins or orbitals brings, so the crystal may be unstable against one.", "The hull is built from a list of measured and predicted phases of these elements, in the same method. Most of those were relaxed by a learned potential and then loosely by DFT, which in a few left the potential's cell as it was.", "In our tests the cohesive energies of 22 transition metals missed by 0.4 eV per atom on average, and a compound carries its elements' errors in proportion.", "A label such as F1 counts that element's sites, in the structure's order.", "The formation energy is relative to fcc Ag, fcc Al and F₂ molecules.", "Our list of phases has no other structure of this formula, so none was compared.", "r²SCAN puts Cu's and Ag's filled d levels too high, so such a compound's gap is typically 1 to 2 eV too narrow, and can close."], "values": {"formation_energy_eV_per_atom": -2.545, "energy_above_hull_meV_per_atom": 0, "cohesive_energy_eV_per_atom": 4.26, "band_gap_eV": 2.0, "gap_is_direct": false, "least_direct_gap_eV": 2.08, "density_g_per_cm3": 5.43, "volume_Å3_per_atom": 12.91, "magnetic_order": "none", "dimensions_of_bonding": 3, "is_polar": false, "nearest_neighbours_Å": {"Al–F": 1.79, "Ag–F": 2.42}, "neighbours": {"Ag": "6 F (4 at 2.42 and 2 at 2.57 Å) and 1 Ag at 2.93 Å [distorted AgF₆ trigonal prism]", "Al": "6 F (4 at 1.79 and 2 at 1.84 Å) [AlF₆ octahedron]", "F1": "2 Al at 1.84 Å (180° apart)", "F2": "1 Al at 1.79 Å and 3 Ag (2 at 2.42 and 1 at 2.57 Å)"}, "shortest_distances_of_other_pairs_Å": {"Ag–Al": 3.5, "Al–Al": 3.69}, "lowest_mixture_of_other_formulas": [{"formula": "Ag3AlF6", "space_group": "C2/m", "share_of_atoms": 0.833, "formation_energy_eV_per_atom": -2.267, "structure_is_from": "OQMD"}, {"formula": "AlF3", "space_group": "R-3c", "share_of_atoms": 0.167, "formation_energy_eV_per_atom": -3.87, "structure_is_from": "the Materials Project"}], "energy_above_that_mixture_meV_per_atom": -10}, "structure": {"cell": {"a": 3.689, "b": 5.639, "c": 9.931}, "sites": [["Ag", "4i", 0, 0, 0.3527], ["Al", "2a", 0, 0, 0], ["F", "2b", 0, 0.5, 0.5], ["F", "8l", 0, 0.2247, 0.128]], "relaxed_in": "r²SCAN", "before_relaxation": {"source": "a calculated one from the Alexandria database", "space_group": "Immm", "cell": {"a": 3.735, "b": 5.738, "c": 10.259}, "sites": [["Ag", "4i", 0, 0, 0.3513], ["Al", "2a", 0, 0, 0], ["F", "2b", 0, 0.5, 0.5], ["F", "8l", 0, 0.2238, 0.1257]]}}, "notes_on_the_results": {"notes": ["Through its 6 F, Ag shares edges with 6 Ag and 1 Al, and corners with 4 Al. Through its 6 F, Al shares edges with 2 Ag, and corners with 8 Ag and 2 Al (Al–F–Al 180°).", "The relaxed crystal is itself among the listed phases, one from Alexandria.", "No moments survive from a start with parallel spins.", "The band gap is indirect, from the zone-boundary point k = (0, 0, 1) to Γ. The least direct gap lies at Γ. Here k is in the reciprocal axes of the conventional cell."]}, "run_times": {"relaxation_and_ground_state": ["The learned potential PET-MAD, first guess at the structure, which DFT may not use (8 atoms): 10 s on 4 vCPUs (AMD EPYC).", "r²SCAN single point (8 atoms, 96 k-points, spin-polarised): 7 s on 4 vCPUs (AMD EPYC).", "r²SCAN relaxation (8 atoms, 96 k-points, 6 steps): 8 s on 4 vCPUs (AMD EPYC).", "r²SCAN relaxation (8 atoms, 432 k-points, 2 steps): 9 s on 16 vCPUs (AMD EPYC).", "r²SCAN single point with band energies, 2 runs (8 atoms, 96 k-points): 7 s (bands at 8 k-points) and 12 s (bands at 116 k-points) on 4 vCPUs (AMD EPYC).", "Together these used 5.3 vCPU-minutes."]}}